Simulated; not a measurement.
{"step": "CH2CH* → CH2* + CH*", "face": "ε-TaN(10-11)", "about": "Part of a network of reactions for the thermal atomic layer deposition of TaN on itself. The slab was cut from the crystal at rev-vdW-DF2's lattice (a = 5.210, c = 2.913 Å), and is 9.2 Å thick, with its lowest 58% of atoms held and N outermost. In rev-vdW-DF2 it had the lowest surface energy of 12 endings with the film's own formula, of 4 low-index faces that aren't polar, each in its smallest cell. In rev-vdW-DF2's tests of this slab with Cl, CO and an adatom, a finer k-mesh than the energies' moved an energy of adsorption by up to 0.02 eV (0.7%), a wider cell (where the site was the same) by 0.006 eV (0.3%), and more held layers by 0.03 eV (1.1%), where the percentages are of those energies' mean size. Vibrations are taken on a rigid slab, so by the reduced mass the stretch of a bond to one of its N, other than H's, can be a quarter or more too low. The film is taken to be this form of the crystal, though it may grow in another, or be amorphous.", "method": "Plane-wave PAW DFT in our DFT code. rev-vdW-DF2 made the structures and vibrations, from starts that learned potentials proposed, and r²SCAN+rVV10, optB88-vdW and RPBE are single points on those structures. optB88-vdW is close kin to rev-vdW-DF2, so their agreement shows little, and RPBE has no dispersion, so it binds large fragments too weakly. A star marks what is adsorbed. Each fragment is alone in its cell on a clean face, where a film that grows is crowded and rough. Energies are electronic, with no zero-point energy unless they say so. The slab is Ta48N48, with its lowest 56 atoms held, in a cell of 1.12 nm² by 25 Å, with a dipole correction. Its k-mesh is 2×2 shifted for structures and 3×3 shifted for energies, which are extrapolated from a Gaussian smearing of 0.2 eV. Each energy had a search for lower electronic states. rev-vdW-DF2's also tested for a magnet, and the other methods have spin only where it found one. Wavenumbers are with the slab held still, so by the reduced mass the stretch of a bond to one of its atoms is too low, by up to about half where that atom is much the lighter. Reactants and products are each at their lowest found, and apart, from runs that aren't among those timed here. Atoms count as bonded within 1.22 times the sum of their covalent radii plus 0.1 Å, and hollows of different stacking aren't told apart.", "search": "The learned potential PET-MAD began 18 scans and 40 guesses with the bonds half made, and refined the lowest, which it also tried at 24 other places. Another learned potential climbed from 32 copies of the lowest tops. DFT tried 4 of the lowest paths, and a lower one may exist. Moves between sites and conformers are taken to be faster than the step. One calculator jumped between all these structures, which is the likely cause of any warning on its trajectory's energy.", "known_errors": ["Against 15 barriers of small molecules on Ru, Rh, Ir and NiAl, derived from measurements (three are those of functionals that match molecular beams, one of them RPBE), the mean absolute error was 0.41 eV (46% of the mean size) in rev-vdW-DF2, 0.50 (55%) in r²SCAN+rVV10, 0.35 (39%) in optB88-vdW and 0.16 (18%) in RPBE. On average rev-vdW-DF2 put the 7 from the gas 0.56 eV (77%) too low, the 5 splittings on the surface 0.29 eV (31%) too low and the 3 recombinations 0.28 eV (22%) too high. In rev-vdW-DF2, 29 differences between them of over 0.2 eV (0.87 on average) were 58% off, and 86% had the right sign. So rev-vdW-DF2 missed our pass mark (0.2 eV and 25%, with differences under 50% off and 85% right in sign). RPBE met it. Trends between faces are barely tested. No measured case had a halogen, a precursor or a large ligand, or was on Mo or a silicide.", "A random 162 steps were searched again on PET-MAD alone, about three times as hard and from another seed. In rev-vdW-DF2 its top was over 0.1 eV lower (about 14% of a typical barrier) in 24, and that much higher in 11. Only 10 of the lower ones were converged saddles that lead to the products, and those were at most 0.5 eV lower.", "As a test of the program alone, VASP made r²SCAN+rVV10 single points on the same structures for 1099 steps of smaller fragments without spin. Its barriers differed from our DFT code's by a mean 0.004 eV (0.6% of their mean size), and by at most 0.03."], "outcome": "The top is a saddle that was converged on DFT's forces, with a negative curvature along its mode. DFT relaxations from its two sides gave the structures before and after it. Those could stop at 0.05 eV/Å, so either may be a shelf and no true minimum.", "top_above_the_reactants_eV": {"rev-vdW-DF2": 1.17, "r²SCAN+rVV10": 1.28, "optB88-vdW": 1.03, "RPBE": 0.91, "range": "0.37 eV, 34% of their mean size (0.25 eV without RPBE)"}, "reaction_energy_eV": {"rev-vdW-DF2": -0.55, "r²SCAN+rVV10": -0.57, "optB88-vdW": -0.64, "RPBE": -0.74, "range": "0.19 eV, 30% of their mean size (0.09 eV without RPBE)", "signs": "agree"}, "rates": {"about": "By transition-state theory, at kT/h over the highest in free energy of the top and the two sides, with no tunnelling, diffusion or count of equivalent paths. Where two fragments meet, a constant is per site, and is to be multiplied by both coverages. The adsorbate's atoms vibrate harmonically on a rigid slab, with imaginary modes and those under 50 cm⁻¹ raised to that, which understates the entropy of what is loosely bound.", "°C": [200, 300, 400], "forward": {"rev-vdW-DF2_zero_point_change_to_the_top_eV": -0.07, "rev-vdW-DF2_prefactor_over_the_top_at_300_°C_per_s": "1.8e+13", "log10_rate_constant_per_s": {"rev-vdW-DF2": [1.4, 3.5, 5.1], "r²SCAN+rVV10": [0.2, 2.6, 4.2], "optB88-vdW": [2.9, 4.8, 6.1], "RPBE": [4.2, 5.9, 7.0], "range": [4.0, 3.3, 2.8], "range_without_RPBE": [2.7, 2.2, 1.9]}}, "backward": {"rev-vdW-DF2_zero_point_change_to_the_top_eV": 0.02, "rev-vdW-DF2_prefactor_over_the_top_at_300_°C_per_s": "7.7e+12", "log10_rate_constant_per_s": {"rev-vdW-DF2": [-5.7, -2.4, -0.1], "r²SCAN+rVV10": [-7.1, -3.6, -1.1], "optB88-vdW": [-5.2, -2.0, 0.2], "RPBE": [-4.9, -1.8, 0.4], "range": [2.2, 1.8, 1.5], "range_without_RPBE": [1.9, 1.6, 1.3]}}}, "in_rev-vdW-DF2": {"apart": {"CH2CH*": "C to 3 Ta; C to 2 Ta; H to 1 Ta", "CH2*": "C to 3 Ta; H to 1 Ta", "CH*": "C to 3 Ta"}, "along_the_path": {"before": {"eV_against_the_top_on_the_structures_mesh": -0.98, "parting_C1–C3_Å": 1.5, "bonded": "C to 3 Ta; C to 1 Ta"}, "top": {"eV_against_the_top_on_the_structures_mesh": 0.0, "parting_C1–C3_Å": 2.55, "bonded": "C to 3 Ta; C to 1 Ta"}, "after": {"eV_against_the_top_on_the_structures_mesh": -0.83, "parting_C1–C3_Å": 3.9, "bonded": "C to 3 Ta; C to 2 Ta"}}, "at_the_top": {"bonds_to_the_slab_Å": {"C1–Ta(s)": [2.22, 2.26, 2.3], "C3–Ta(s)": [2.06]}, "own_bonds_Å": {"C1–H2": 1.1, "C3–H4": 1.1, "C3–H5": 1.1}, "bader_charge_e": -1.48, "bader_charges_e": {"C1": -1.08, "H2": 0.03, "C3": -0.49, "H4": 0.03, "H5": 0.03}, "work_function_eV": {"clean": 4.28, "with_it": 4.34}, "d_band_centre_of_the_bonded_atoms_when_clean_eV": 0.94, "largest_move_of_a_slab_atom_Å": 0.24, "wavenumbers_cm-1": "162i 168 300 358 454 545 559 591 757 819 844 1321 2973 2978 3058", "structure_Å": "C1 0.00 0.00 0.48; H2 0.12 -0.38 1.50; C3 -0.40 2.25 1.60; H4 0.32 2.50 2.40; H5 -1.40 2.03 2.00; Ta(s) 1.50 -0.55 -1.18; Ta(s) -1.82 -0.51 -0.78; Ta(s) 0.16 2.04 -0.38"}}, "run_times": ["a search for a fragment's poses with the learned potential PET-MAD (101 atoms): 204 s on 16 vCPUs (Intel Xeon).", "a search for a step's saddles with the learned potential PET-MAD (101 atoms): 854 s on 16 vCPUs (AMD EPYC).", "rev-vdW-DF2 search for a saddle and its ends in our DFT code, with the learned potential PET-MAD choosing the steps, 2 runs (101 atoms): 1,136 to 4,509 s each on 16 vCPUs (Intel Xeon).", "rev-vdW-DF2 relaxation of a slab in our DFT code (96 atoms): 72 s on 16 vCPUs (AMD EPYC).", "rev-vdW-DF2 single point on a slab in our DFT code, with a search for lower electronic states, 3 runs (96 to 101 atoms): 51 to 1,127 s each on 16 vCPUs (Intel Xeon).", "r²SCAN+rVV10 single point on a slab in our DFT code, with a search for lower electronic states, 2 runs (96 to 101 atoms): 514 s each on 16 vCPUs (Intel Xeon).", "optB88-vdW single point on a slab in our DFT code, with a search for lower electronic states, 2 runs (96 to 101 atoms): 78 to 539 s each on 16 vCPUs (AMD EPYC, Intel Xeon).", "RPBE single point on a slab in our DFT code, with a search for lower electronic states, 2 runs (96 to 101 atoms): 153 to 170 s each on 16 vCPUs (Intel Xeon).", "searches for saddles and their ends with a learned potential, and not DFT (101 atoms): 17 s on one shared H100.", "rev-vdW-DF2 force constants of an adsorbate by finite differences in our DFT code (101 atoms): 697 s on 16 vCPUs (AMD EPYC)."]}